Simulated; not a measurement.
{"material": "amorphous SiO₂/largely crystalline HfO₂ with an oxide layer of 75% In and 25% Ge", "family": "dipole layers between amorphous silica and largely crystalline hafnia", "design": {"dopant": "Ge", "codopant": "In", "share": 75}, "added_cations_1e14_per_cm2": {"Ge": 1.81, "In": 5.44}, "method": "Learned potentials made this structure. NEP89 quenched the two films, and PET-MAD relaxed them, and then, with every mass set to 25 u, melted the middle of the stack at 5000 K, held it at 3200 K for 4.5 ps, cooled it to 1400 K in 9 ps and then to 100 K, and relaxed it. r²SCAN at 500 eV (PAW, Γ point, dipole correction) then relaxed it for up to 12 steps, towards 0.12 eV/Å. Atoms tagged 0 stayed where the potentials put them, and those tagged 2 moved as one body. The undoped stacks' and crystalline oxides' values were calculated beforehand in the DFT code, with the same PAW files. A threshold shift is the vacuum step of a blank, which is the same stack with a layer of HfO₂, less this stack's.", "check_against_measurements": "This method missed its check: for six elements, differences between mean shifts were 0.32 V off, where 0.25 was allowed and predicting no change gives 0.44. That supports a large change's direction, and not its size. The other quantities are unchecked. No measured shift was compared for Ge. No measured shift was compared for In.", "limits": "There is no silicon channel, gate metal or fixed charge, and the layer was put at the interface by hand. The potentials have no explicit long-range electrostatics. PET-MAD's energies favour large dipoles more than r²SCAN's do, so it probably exaggerates differences between layers. The slab's free faces can set its gap. The melt's height is fixed by an assumed volume for each oxide, which the added thickness mostly repeats.", "note": "This is one small glass. Its step scatters from glass to glass by 0.6 to 1.2 V, depending on the layer, so only the mean of many is a prediction. A state's shares are as the DFT code divides it among the atoms, and another division would give other shares.", "zero_of_the_shifts": "The blank only adds HfO₂ to HfO₂, which should shift nothing, yet its vacuum step lies 0.26 ± 0.05 V from that of the stack with no layer, for an unknown cause. So the zero of these shifts is unsure by about that much, and those from the blank were mostly more negative than the measured ones. This layer's mean shift is negative from the blank and positive from the stack with no layer, so the calculation doesn't show which way it moves a threshold.", "threshold_shift_of_all_cells_V": {"mean": -0.143, "standard_error": 0.076, "cells": 127, "mean_from_the_stack_with_no_layer": 0.118}, "r2SCAN": {"vacuum_step_hafnia_less_silica_eV": -0.431, "slab_gap_eV": 2.919, "highest_filled_state_shares": {"O": 0.95, "Si": 0.0, "Hf": 0.04, "In": 0.01, "Ge": 0.0}, "lowest_empty_state_shares": {"O": 0.57, "Si": 0.03, "Hf": 0.05, "In": 0.32, "Ge": 0.02}, "threshold_shift_V": -1.094, "largest_force_left_eV_per_angstrom": 0.101, "dopants": {"Ge": {"effective_coordination_number": 3.9, "oxygen_bond_angstrom": 1.752, "share_of_its_oxygens_on_Si": 0.0, "share_of_its_oxygens_on_Hf": 0.88}, "In": {"effective_coordination_number": 4.61, "oxygen_bond_angstrom": 2.124, "share_of_its_oxygens_on_Si": 0.28, "share_of_its_oxygens_on_Hf": 0.76}}, "Si_O_Si_bridges": 43, "oxygens_on_one_Si": 10, "O_O_bonds": 0}, "structure_from_the_learned_potentials": {"cell_angstrom": [10.5, 10.5, 29.0], "elements": "O Si Si O O O Si O O O O Si O Si Si O Si Si O O O Si Si O O O O O O O O O Si O O O Si Si O O O Si O O O O Si O Si O Si O O O O Si O O Si Si O O Si Si O O Si O Si O O O Hf O O Hf O O Hf O O O Hf Hf Hf O O Hf O O Hf O O Hf O O O Hf O O O O O O Hf Hf O O O O O O O O O O O Hf Hf O O O O O O Hf Hf O O Hf O O Hf Hf Hf O O O O Hf O Hf Hf Hf In O In O Ge O O O O O O In Ge O O In In O O In O", "tags": "110111100111101011111011101101111001010000000011000001100111110010010000122122112221122122111222111111122111211212221221112122122211222221111221111111111111111111111", "positions_angstrom": [[10.472, 4.388, 10.042], [1.46, 7.892, 9.324], [0.545, 3.571, 8.796], [10.283, 1.087, 12.86], [8.357, 6.763, 9.725], [8.76, 3.082, 11.742], [6.293, 1.048, 12.083], [4.433, 6.752, 5.209], [5.133, 9.379, 5.705], [7.995, 9.358, 9.964], [4.788, 5.41, 9.489], [0.388, 5.731, 10.875], [1.026, 0.406, 15.408], [8.955, 9.348, 6.846], [7.756, 7.932, 10.688], [5.259, 4.156, 5.265], [9.319, 7.082, 13.145], [5.106, 7.717, 12.162], [6.171, 7.687, 10.943], [4.454, 2.093, 9.288], [7.033, 5.146, 12.235], [8.358, 6.497, 8.099], [2.703, 9.648, 11.404], [6.19, 2.679, 11.916], [3.248, 2.938, 11.454], [4.256, 7.725, 7.646], [0.269, 6.887, 9.688], [9.914, 5.974, 12.123], [6.817, 6.023, 8.023], [5.616, 0.349, 10.774], [10.338, 8.177, 13.785], [8.379, 7.99, 12.17], [5.69, 1.014, 9.258], [9.848, 2.943, 7.822], [9.446, 10.3, 8.06], [1.702, 2.513, 9.309], [4.066, 5.213, 5.643], [3.036, 2.041, 10.14], [5.896, 3.523, 7.675], [5.955, 1.586, 5.75], [10.474, 4.151, 5.532], [6.244, 3.152, 6.129], [1.408, 8.662, 7.883], [2.59, 8.597, 5.642], [10.284, 9.016, 5.92], [8.441, 7.936, 7.419], [7.325, 3.794, 11.465], [9.641, 1.009, 10.32], [6.064, 0.06, 6.363], [7.864, 3.404, 5.943], [1.165, 8.214, 6.35], [2.559, 4.74, 5.195], [1.379, 4.453, 7.699], [7.322, 1.278, 9.125], [5.694, 0.7, 13.537], [1.242, 4.994, 6.147], [0.971, 6.608, 6.178], [2.699, 6.821, 9.359], [9.183, 1.516, 11.797], [8.586, 0.242, 9.363], [4.661, 6.173, 12.595], [7.058, 4.094, 9.882], [9.262, 3.897, 6.607], [3.867, 6.323, 8.436], [2.285, 9.945, 12.928], [5.434, 0.229, 7.863], [4.122, 8.143, 6.048], [8.505, 6.266, 14.296], [6.134, 4.733, 8.737], [9.126, 5.378, 7.249], [7.634, 10.082, 6.206], [3.843, 5.244, 7.242], [6.255, 5.455, 14.065], [5.516, 7.716, 21.988], [5.515, 10.439, 21.794], [2.604, 0.654, 16.507], [9.016, 7.715, 21.986], [7.268, 5.229, 23.749], [2.044, 5.67, 19.499], [7.538, 9.308, 19.578], [9.018, 10.439, 21.795], [0.265, 2.788, 23.799], [9.016, 3.936, 23.376], [9.133, 0.369, 19.553], [0.546, 10.04, 13.781], [3.765, 5.23, 23.749], [9.014, 2.465, 21.986], [3.692, 7.851, 17.791], [3.765, 8.038, 23.801], [7.265, 2.788, 23.805], [8.828, 7.69, 19.413], [10.29, 9.146, 19.704], [3.533, 4.151, 19.49], [9.017, 9.185, 23.378], [0.266, 8.038, 23.801], [0.267, 10.48, 23.752], [8.34, 7.746, 17.498], [6.736, 2.497, 18.522], [5.496, 6.78, 18.266], [5.49, 0.992, 18.246], [0.783, 3.979, 19.416], [9.957, 3.138, 15.965], [1.932, 0.263, 18.301], [0.265, 5.23, 23.749], [2.016, 3.935, 23.376], [9.246, 4.458, 19.646], [8.918, 5.198, 17.906], [6.651, 6.051, 15.961], [7.266, 10.478, 23.752], [4.0, 9.123, 19.331], [8.927, 2.519, 18.685], [9.018, 5.189, 21.792], [2.885, 5.924, 17.504], [2.017, 10.438, 21.794], [5.516, 5.19, 21.793], [5.516, 2.465, 21.989], [7.246, 1.223, 20.165], [5.516, 3.936, 23.376], [7.265, 6.601, 22.276], [1.82, 5.681, 11.547], [1.941, 7.787, 18.877], [10.46, 6.342, 20.066], [2.016, 2.464, 21.987], [2.621, 2.574, 17.202], [3.766, 2.789, 23.802], [3.766, 1.349, 22.277], [5.438, 5.199, 19.635], [7.266, 8.037, 23.803], [2.015, 5.189, 21.793], [2.016, 9.185, 23.377], [7.394, 6.506, 20.171], [7.298, 3.809, 14.53], [0.265, 6.6, 22.275], [5.517, 9.186, 23.378], [0.264, 1.35, 22.276], [2.015, 7.716, 21.985], [3.766, 10.479, 23.753], [3.707, 1.104, 20.249], [7.127, 3.97, 19.898], [1.842, 9.606, 19.819], [0.408, 1.158, 20.202], [7.265, 1.35, 22.278], [3.765, 6.601, 22.275], [5.608, 10.257, 19.711], [3.787, 4.2, 16.804], [4.725, 4.193, 14.884], [3.612, 4.872, 11.461], [3.214, 9.112, 16.26], [6.716, 7.367, 17.085], [3.816, 6.478, 20.221], [7.405, 2.085, 16.595], [1.535, 8.901, 10.563], [2.903, 0.493, 10.566], [5.57, 4.004, 17.877], [5.693, 8.717, 16.684], [8.672, 4.818, 15.869], [9.188, 1.958, 16.932], [4.402, 1.019, 15.646], [5.63, 8.158, 13.635], [5.889, 2.342, 14.997], [4.957, 9.617, 14.944], [7.855, 0.654, 12.163], [9.43, 0.346, 17.511], [2.252, 2.393, 19.375], [3.917, 8.598, 11.536]]}, "structure_after_r2SCAN": {"cell_angstrom": [10.5, 10.5, 29.0], "elements": "O Si Si O O O Si O O O O Si O Si Si O Si Si O O O Si Si O O O O O O O O O Si O O O Si Si O O O Si O O O O Si O Si O Si O O O O Si O O Si Si O O Si Si O O Si O Si O O O Hf O O Hf O O Hf O O O Hf Hf Hf O O Hf O O Hf O O Hf O O O Hf O O O O O O Hf Hf O O O O O O O O O O O Hf Hf O O O O O O Hf Hf O O Hf O O Hf Hf Hf O O O O Hf O Hf Hf Hf In O In O Ge O O O O O O In Ge O O In In O O In O", "tags": "110111100111101011111011101101111001010000000011000001100111110010010000122122112221122122111222111111122111211212221221112122122211222221111221111111111111111111111", "positions_angstrom": [[10.475, 4.401, 10.041], [1.451, 7.898, 9.326], [0.545, 3.571, 8.796], [10.273, 1.1, 12.784], [8.342, 6.807, 9.718], [8.724, 3.149, 11.765], [6.246, 1.138, 12.078], [4.433, 6.752, 5.209], [5.133, 9.379, 5.705], [7.939, 9.42, 9.916], [4.785, 5.407, 9.483], [0.362, 5.749, 10.889], [0.841, 0.64, 15.358], [8.955, 9.348, 6.846], [7.724, 7.995, 10.646], [5.259, 4.156, 5.265], [9.27, 7.178, 13.113], [5.053, 7.868, 12.097], [6.14, 7.767, 10.904], [4.422, 2.1, 9.26], [6.936, 5.237, 12.18], [8.358, 6.497, 8.099], [2.633, 9.702, 11.396], [6.15, 2.76, 11.878], [3.244, 3.02, 11.42], [4.256, 7.725, 7.646], [0.262, 6.89, 9.682], [9.873, 6.042, 12.118], [6.817, 6.023, 8.023], [5.6, 0.409, 10.766], [10.295, 8.25, 13.779], [8.372, 8.093, 12.11], [5.676, 1.042, 9.243], [9.848, 2.943, 7.822], [9.446, 10.3, 8.06], [1.688, 2.517, 9.297], [4.066, 5.213, 5.643], [3.023, 2.09, 10.137], [5.896, 3.523, 7.675], [5.955, 1.586, 5.75], [10.474, 4.151, 5.532], [6.244, 3.152, 6.129], [1.408, 8.662, 7.883], [2.59, 8.597, 5.642], [10.284, 9.016, 5.92], [8.441, 7.936, 7.419], [7.294, 3.872, 11.465], [9.582, 1.081, 10.292], [6.064, 0.06, 6.363], [7.864, 3.404, 5.943], [1.165, 8.214, 6.35], [2.559, 4.74, 5.195], [1.379, 4.453, 7.699], [7.298, 1.326, 9.077], [5.604, 0.837, 13.516], [1.242, 4.994, 6.147], [0.971, 6.608, 6.178], [2.697, 6.828, 9.36], [9.136, 1.577, 11.778], [8.559, 0.292, 9.328], [4.596, 6.338, 12.558], [7.088, 4.113, 9.861], [9.262, 3.897, 6.607], [3.867, 6.323, 8.436], [2.268, 9.949, 12.95], [5.434, 0.229, 7.863], [4.122, 8.143, 6.048], [8.379, 6.42, 14.236], [6.134, 4.733, 8.737], [9.126, 5.378, 7.249], [7.634, 10.082, 6.206], [3.843, 5.244, 7.242], [6.13, 5.638, 14.011], [5.231, 8.044, 21.921], [5.23, 10.767, 21.728], [2.4, 0.954, 16.467], [8.73, 8.044, 21.92], [6.982, 5.558, 23.683], [1.764, 5.989, 19.434], [7.264, 9.624, 19.521], [8.733, 10.767, 21.728], [-0.02, 3.117, 23.733], [8.73, 4.265, 23.31], [8.855, 0.672, 19.515], [0.51, 10.113, 13.794], [3.479, 5.558, 23.683], [8.728, 2.793, 21.92], [3.439, 8.136, 17.728], [3.48, 8.366, 23.735], [6.98, 3.116, 23.738], [8.553, 8.006, 19.347], [10.02, 9.458, 19.647], [3.244, 4.468, 19.445], [8.732, 9.514, 23.311], [-0.019, 8.366, 23.734], [-0.019, 10.808, 23.685], [8.066, 8.066, 17.429], [6.458, 2.807, 18.462], [5.24, 7.059, 18.178], [5.196, 1.314, 18.172], [0.501, 4.294, 19.361], [9.74, 3.381, 15.952], [1.678, 0.565, 18.24], [-0.021, 5.558, 23.683], [1.731, 4.264, 23.309], [8.96, 4.768, 19.618], [8.639, 5.518, 17.881], [6.458, 6.313, 15.877], [6.98, 10.807, 23.685], [3.74, 9.432, 19.244], [8.65, 2.824, 18.64], [8.732, 5.518, 21.725], [2.635, 6.218, 17.421], [1.731, 10.767, 21.728], [5.231, 5.518, 21.727], [5.231, 2.793, 21.922], [6.95, 1.54, 20.097], [5.231, 4.264, 23.31], [6.98, 6.929, 22.209], [1.787, 5.714, 11.579], [1.672, 8.089, 18.8], [10.179, 6.658, 20.007], [1.731, 2.792, 21.92], [2.374, 2.883, 17.12], [3.48, 3.117, 23.736], [3.48, 1.678, 22.211], [5.154, 5.503, 19.573], [6.981, 8.366, 23.737], [1.73, 5.518, 21.726], [1.731, 9.514, 23.31], [7.124, 6.824, 20.1], [7.13, 4.003, 14.519], [-0.02, 6.928, 22.208], [5.231, 9.514, 23.311], [-0.021, 1.678, 22.21], [1.73, 8.044, 21.918], [3.48, 10.808, 23.686], [3.426, 1.422, 20.179], [6.843, 4.278, 19.848], [1.57, 9.904, 19.756], [0.128, 1.482, 20.135], [6.98, 1.678, 22.211], [3.48, 6.929, 22.209], [5.321, 10.588, 19.648], [3.549, 4.504, 16.691], [4.545, 4.425, 14.781], [3.601, 4.95, 11.486], [2.956, 9.384, 16.173], [6.462, 7.634, 16.997], [3.545, 6.809, 20.136], [7.16, 2.336, 16.567], [1.481, 8.949, 10.539], [2.841, 0.57, 10.616], [5.292, 4.308, 17.816], [5.417, 8.959, 16.576], [8.491, 5.069, 15.868], [8.938, 2.218, 16.911], [4.157, 1.282, 15.515], [5.51, 8.39, 13.553], [5.698, 2.549, 14.95], [4.686, 9.838, 14.836], [7.805, 0.734, 12.17], [9.186, 0.61, 17.48], [1.968, 2.711, 19.305], [3.871, 8.687, 11.396]]}, "run_times": ["melt and quench of 2 cells with the learned potential PET-MAD, 64 runs (165 atoms): 2,403 to 6,592 s each on 4 vCPUs (AMD EPYC, Intel Xeon).", "r²SCAN relaxation, 128 runs (165 atoms): 144 to 1,420 s each on 16 vCPUs (AMD EPYC, Intel Xeon).", "HSE06 single point, 4 runs (165 atoms): 436 to 690 s each on 16 vCPUs (AMD EPYC, Intel Xeon)."]}